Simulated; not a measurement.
{"formula": "Ca2Au3Ga4Al", "space_group": "P-4m2", "property": "Mössbauer parameters", "of": {"nucleus": "197Au"}, "method": {"name": "r²SCAN", "program": "dft", "known_error": "Those of linear gold(I) were 11 to 38% too small, and those of square-planar gold(III) up to 1.9 mm/s off, most of all where the measured one is near zero."}, "notes": ["Spin–orbit coupling is left out, which can move the gradients at and beside Au. In our tests it moved some heavy elements' by next to nothing, and Bi's in Bi₂Se₃ by over half.", "The line was fitted to shifts from −1.47 to +2.45 mm/s, so one outside that range may be further off."], "caution": "Some of these results are doubtful; see the notes after them.", "structure": {"cell": {"a": 4.184, "c": 11.35}, "sites": [["Ca", "2g", 0, 0.5, 0.2485], ["Au", "1a", 0, 0, 0], ["Au", "2g", 0, 0.5, 0.6389], ["Ga", "1c", 0.5, 0.5, 0.5], ["Ga", "1d", 0, 0, 0.5], ["Ga", "2g", 0, 0.5, 0.8608], ["Al", "1b", 0.5, 0.5, 0]], "relaxed_in": "r²SCAN", "starting_structure": "a calculated one from the Alexandria database"}, "values": {"sites": {"Au1": {"isomer_shift_mm_per_s": null, "quadrupole_splitting_mm_per_s": -0.49, "Vzz_1e21_V_per_m2": -4.59, "asymmetry": 0, "Vzz_axis": "along c"}, "Au2": {"isomer_shift_mm_per_s": null, "quadrupole_splitting_mm_per_s": -1.33, "Vzz_1e21_V_per_m2": -12.4, "asymmetry": 0.2, "Vzz_axis": "along c (towards a neighbouring Ga)"}}}, "ground_state": {"method": "r²SCAN", "program": "dft", "energy_above_hull_meV_per_atom": 21, "magnetic_order": "none"}, "notes_on_the_results": {"notes": ["The parameters are for atoms at rest. Velocities are for the γ ray of 77.3 keV. The splitting has the sign of eQVzz, for the ground level's tabulated quadrupole moment Q of +547 mb (Stone, IAEA, INDC(NDS)-0833, 2021). A site's number counts its element's sites in the structure's order.", "At Au1 the isomer shift comes out as +3.26 mm/s.", "At Au1, a coarser mesh of k-points changes the quadrupole splitting by 0.03 mm/s.", "At Au2 the isomer shift comes out as +4.66 mm/s.", "By Löwdin's projections in the DFT code, Au1's d orbitals hold 9.56 electrons, and dxy + dx²−y² − (dxz + dyz)/2 − dz² is +0.01, with z along the axis of Vzz; Au2's d orbitals hold 9.56 electrons, and dxy + dx²−y² − (dxz + dyz)/2 − dz² is +0.02, with z along the axis of Vzz. These counts move charge from anions to cations, so they compare only between sites with like neighbours, and to about 0.03 electron. A positive imbalance makes Vzz more positive, but uneven p orbitals, which aren't counted, often outweigh it.", "The isomer shift is against a source in Pt, from the density at the nucleus by a straight line that is fitted to the measured shifts of 12 sites. It misses those by nearly a fifth of their range, so the shift isn't given as a value."]}, "run_times": {"this_property": ["r²SCAN single point with electric field gradients (10 atoms, 1,960 k-points): 87 s on 4 vCPUs (Intel Xeon).", "r²SCAN single point with electric field gradients on a coarser k-mesh as a check (10 atoms, 968 k-points): 56 s on 4 vCPUs (Intel Xeon).", "r²SCAN single point (10 atoms, 432 k-points): 39 s on 4 vCPUs (AMD EPYC).", "Together these used 12 vCPU-minutes."]}}